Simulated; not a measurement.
{"formula": "BaMo2H8", "space_group": "Cm", "property": "orbital make-up of the electronic states", "method": {"name": "r²SCAN, with Löwdin's projections of the states", "program": "our DFT code", "known_error": "In our tests on 61 crystals, our DFT code and VASP agreed within 0.05 eV on a centre and 1 point on a share nine times in ten, but another choice of orbitals often changes a share by 10 to 60% of itself, and typically moves a centre by 0.1 eV, or by 0.3 for an early metal's d and 0.7 for a metal's p."}, "notes": ["Our DFT code projects the states on free atoms' orbitals, made orthogonal by Löwdin's method, and our own script averages over energy, so counts and shares are approximate.", "A shell's centre is the mean energy of the middle 80% of its filled states, over all its element's atoms, and its marks are the means around their 10% and 90% points. Its count includes its share of the bonds, so a formally empty shell has one too.", "Energies are from the Fermi level, and states are counted down to −12 eV, or −17 for Ba 5p and Mo 4d. A shell may have gaps between its marks, so its centre is a mean and needn't be a level. Weight in a distant band can pull a mark far out, and the centre too.", "Densities of states are of both spins, and are converged to about 5%, except beside narrow peaks and in dips. Those at the Fermi level are averaged over about 0.1 eV, so beside a steep edge they take in its tail.", "The rest of the states lies in shells that aren't named, such as most elements' outer s, or in no orbital, as between the atoms. Most metals' empty p shells aren't projected on, so their neighbours' counts and shares take in part of that weight.", "The empty d shell of Ba is projected on for the shares, and not for the counts.", "The d shell of Ba is wide enough to take in part of the neighbours' states, so its weight at the Fermi level can be too high.", "These states are calculated without spin–orbit coupling, which would split Ba 5p."], "caution": "The crystal's structure or ground state is in some doubt; see the notes after the results.", "values": {"filled_shells": {"Ba 5p": {"electrons_per_atom": 6.0, "centre_eV": -14.06, "lower_mark_eV": -14.2, "upper_mark_eV": -13.1}, "Mo 4d": {"electrons_per_atom": 5.3, "centre_eV": -3.51, "lower_mark_eV": -6.3, "upper_mark_eV": -0.6}, "H 1s": {"electrons_per_atom": 1.2, "centre_eV": -5.43, "lower_mark_eV": -7.5, "upper_mark_eV": -3.4}}, "states_at_the_fermi_level_per_eV_per_atom": 0.019, "mean_states_per_eV_per_atom_in_ranges_from_the_fermi_level": {"−1.5 to 0 eV": 0.16, "−0.3 to 0 eV": 0.12, "0 to 0.3 eV": 0.02, "0 to 1.5 eV": 0.31}, "shares_at_the_fermi_level_percent": {"Mo 4d": 75, "H 1s": 15, "Ba 5d": 8, "the rest": 3}, "states_at_the_fermi_level_per_eV_per_atom_of_its_element": {"Ba 5d": 0.016, "Mo 4d": 0.079, "H 1s": 0.004}}, "structure": {"cell": {"a": 4.481, "b": 9.126, "c": 5.451, "beta": 91.25}, "sites": [["Ba", "2a", 0, 0, 0], ["Mo", "4b", 0.0095, 0.3177, 0.4981], ["H", "2a", 0.5047, 0, 0.6508], ["H", "2a", 0.5086, 0, 0.3024], ["H", "4b", 0.2456, 0.2358, 0.2514], ["H", "4b", 0.4389, 0.3723, 0.5586], ["H", "4b", 0.4793, 0.1692, 0.8186]], "relaxed_in": "r²SCAN", "starting_structure": "a calculated one from the Alexandria database"}, "ground_state": {"method": "r²SCAN", "program": "our DFT code", "energy_above_hull_meV_per_atom": 21, "magnetic_order": "none"}, "notes_on_the_results": {"notes": ["Within 1.5 eV of the Fermi level the density of states, per eV and atom and averaged over about 0.1 eV, is highest (0.54) at +1.20 eV. Within 1.5 eV of the Fermi level it is lowest (0.013) at +0.05 eV.", "The remaining notes are on the crystal's structure and ground state.", "The ground state's bands, in r²SCAN, touch or overlap only slightly, and that functional can close a real gap."]}, "run_times": {"this_property": ["Our DFT code, r²SCAN single point with density of states, 2 runs (11 atoms, 567 k-points, 3,072-point k-mesh for the density of states): 29 to 64 s each on 16 vCPUs (Intel Xeon).", "Of these, the runs added for the analysis of the shells (methods run: r²SCAN) used 7.7 vCPU-minutes.", "Of these, the runs added for the analysis of the Fermi level (methods run: r²SCAN) used 17 vCPU-minutes.", "A calculation may also rest on runs that weren't added for it."]}}